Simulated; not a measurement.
{"step": "CH3CH(C)NCHCNCCH2* → CH3CH(C)NCHCNCCH* + H*", "face": "Ni(111)", "about": "Part of a network of reactions for the thermal atomic layer deposition of Ni on itself. The slab was cut from the crystal at rev-vdW-DF2's lattice (a = 3.497 Å), and is 6.1 Å thick, with its lowest 50% of atoms held. It's a magnet in rev-vdW-DF2, with up to 0.7 μB on an atom, and the learned potentials that proposed its structures take no spin. In rev-vdW-DF2's tests of this slab with Cl, CO and an adatom, a finer k-mesh than the energies' moved an energy of adsorption by up to 0.01 eV (0.8%), a wider cell (where the site was the same) by 0.007 eV (0.4%), and more held layers by 0.01 eV (0.6%), where the percentages are of those energies' mean size. r²SCAN+rVV10 makes the clean slab a stronger magnet than rev-vdW-DF2 does (0.81 μB an atom against 0.65), and can stand apart on it: counted from CH₄ and H₂, it puts a C atom 0.48 eV higher, against at most 0.13 on the pure metals without spin.", "method": "Plane-wave PAW DFT in our DFT code. rev-vdW-DF2 made the structures and vibrations, from starts that learned potentials proposed, and r²SCAN+rVV10, optB88-vdW and RPBE are single points on those structures. optB88-vdW is close kin to rev-vdW-DF2, so their agreement shows little, and RPBE has no dispersion, so it binds large fragments too weakly. A star marks what is adsorbed. Each fragment is alone in its cell on a clean face, where a film that grows is crowded and rough. Energies are electronic, with no zero-point energy unless they say so. The slab is Ni64, with its lowest 32 atoms held, in a cell of 0.85 nm² by 22.5 Å, with a dipole correction. Its k-mesh is 2×2 shifted for structures and 3×3 shifted for energies, which are extrapolated from a Gaussian smearing of 0.2 eV. Each energy had a search for lower electronic states. rev-vdW-DF2's also tested for a magnet, and the other methods have spin only where it found one. Wavenumbers are with the slab held still, so by the reduced mass the stretch of a bond to one of its atoms is too low, by up to about half where that atom is much the lighter. Reactants and products are each at their lowest found, and apart, from runs that aren't among those timed here. Atoms count as bonded within 1.22 times the sum of their covalent radii plus 0.1 Å, and hollows of different stacking aren't told apart.", "search": "The learned potential PET-MAD began 18 scans and 40 guesses with the bonds half made, and refined the lowest, which it also tried at 24 other places. Another learned potential climbed from 32 copies of the lowest tops. DFT tried 4 of the lowest paths, and a lower one may exist. Moves between sites and conformers are taken to be faster than the step. One calculator jumped between all these structures, which is the likely cause of any warning on its trajectory's energy.", "known_errors": ["Against 15 barriers of small molecules on Ru, Rh, Ir and NiAl, derived from measurements (three are those of functionals that match molecular beams, one of them RPBE), the mean absolute error was 0.41 eV (46% of the mean size) in rev-vdW-DF2, 0.50 (55%) in r²SCAN+rVV10, 0.35 (39%) in optB88-vdW and 0.16 (18%) in RPBE. On average rev-vdW-DF2 put the 7 from the gas 0.56 eV (77%) too low, the 5 splittings on the surface 0.29 eV (31%) too low and the 3 recombinations 0.28 eV (22%) too high. In rev-vdW-DF2, 29 differences between them of over 0.2 eV (0.87 on average) were 58% off, and 86% had the right sign. So rev-vdW-DF2 missed our pass mark (0.2 eV and 25%, with differences under 50% off and 85% right in sign). RPBE met it. Trends between faces are barely tested. No measured case had a halogen, a precursor or a large ligand, or was on Mo or a silicide.", "A random 162 steps were searched again on PET-MAD alone, about three times as hard and from another seed. In rev-vdW-DF2 its top was over 0.1 eV lower (about 14% of a typical barrier) in 24, and that much higher in 11. Only 10 of the lower ones were converged saddles that lead to the products, and those were at most 0.5 eV lower.", "As a test of the program alone, VASP made r²SCAN+rVV10 single points on the same structures for 1099 steps of smaller fragments without spin. Its barriers differed from our DFT code's by a mean 0.004 eV (0.6% of their mean size), and by at most 0.03."], "outcome": "The top is a saddle that was converged on DFT's forces, with a negative curvature along its mode. DFT relaxations from its two sides gave the structures before and after it. Those could stop at 0.05 eV/Å, so either may be a shelf and no true minimum.", "top_above_the_reactants_eV": {"rev-vdW-DF2": 0.64, "r²SCAN+rVV10": 0.65, "optB88-vdW": 0.66, "RPBE": 0.57, "range": "0.09 eV, 14% of their mean size (0.02 eV without RPBE)"}, "reaction_energy_eV": {"rev-vdW-DF2": -0.12, "r²SCAN+rVV10": -0.1, "optB88-vdW": -0.12, "RPBE": -0.18, "range": "0.08 eV, 62% of their mean size (0.02 eV without RPBE)", "signs": "agree"}, "rates": {"about": "By transition-state theory, at kT/h over the highest in free energy of the top and the two sides, with no tunnelling, diffusion or count of equivalent paths. Where two fragments meet, a constant is per site, and is to be multiplied by both coverages. The adsorbate's atoms vibrate harmonically on a rigid slab, with imaginary modes and those under 50 cm⁻¹ raised to that, which understates the entropy of what is loosely bound.", "°C": [200, 300, 400], "forward": {"rev-vdW-DF2_zero_point_change_to_the_top_eV": -0.13, "rev-vdW-DF2_prefactor_over_the_top_at_300_°C_per_s": "1.4e+13", "log10_rate_constant_per_s": {"rev-vdW-DF2": [7.6, 8.6, 9.3], "r²SCAN+rVV10": [7.6, 8.6, 9.3], "optB88-vdW": [7.3, 8.4, 9.2], "RPBE": [8.3, 9.2, 9.9], "range": [1.0, 0.8, 0.7], "range_without_RPBE": [0.3, 0.2, 0.1]}}, "backward": {"rev-vdW-DF2_zero_point_change_to_the_top_eV": -0.03, "rev-vdW-DF2_prefactor_over_the_top_at_300_°C_per_s": "1.5e+13", "log10_rate_constant_per_s": {"rev-vdW-DF2": [5.2, 6.7, 7.7], "r²SCAN+rVV10": [5.4, 6.8, 7.8], "optB88-vdW": [5.0, 6.5, 7.5], "RPBE": [5.3, 6.8, 7.8], "range": [0.4, 0.3, 0.3], "range_without_RPBE": [0.4, 0.3, 0.3]}}}, "in_rev-vdW-DF2": {"apart": {"CH3CH(C)NCHCNCCH2*": "C to 3 Ni (×3); N to 1 Ni (×2); C to 1 Ni (×2)", "CH3CH(C)NCHCNCCH*": "C to 3 Ni; N to 1 Ni; C to 1 Ni; C to 2 Ni (×2)", "H*": "H to 3 Ni"}, "along_the_path": {"before": {"eV_against_the_top_on_the_structures_mesh": -0.45, "parting_C14–H15_Å": 1.14, "bonded": "C to 3 Ni; N to 1 Ni; C to 1 Ni; C to 2 Ni (×2); H to 1 Ni"}, "top": {"eV_against_the_top_on_the_structures_mesh": 0.0, "parting_C14–H15_Å": 1.65, "bonded": "C to 3 Ni; N to 1 Ni; C to 1 Ni; C to 2 Ni (×2); H to 1 Ni"}, "after": {"eV_against_the_top_on_the_structures_mesh": -0.6, "parting_C14–H15_Å": 2.7, "bonded": "C to 3 Ni; N to 1 Ni; C to 1 Ni; C to 2 Ni (×2); H to 3 Ni"}}, "at_the_top": {"bonds_to_the_slab_Å": {"C1–Ni(s)": [1.83, 1.84, 1.9], "N8–Ni(s)": [1.9], "C11–Ni(s)": [1.88], "C13–Ni(s)": [1.93, 2.01], "C14–Ni(s)": [1.92, 2.06], "H15–Ni(s)": [1.49]}, "own_bonds_Å": {"C1–C2": 1.53, "C2–C4": 1.53, "C2–N8": 1.49, "N8–C9": 1.31, "C9–C11": 1.45, "C11–N12": 1.31, "N12–C13": 1.38, "C13–C14": 1.4}, "bader_charge_e": -1.12, "bader_charges_e": {"C1": -0.45, "C2": 0.33, "C4": 0.03, "N8": -1.06, "C9": 0.58, "C11": 0.43, "N12": -1.07, "C13": 0.17, "C14": -0.25}, "work_function_eV": {"clean": 5.33, "with_it": 4.31}, "d_band_centre_of_the_bonded_atoms_when_clean_eV": -1.46, "moment_of_the_cell_μB": {"clean": 41.45, "with_it": 37.59}, "largest_move_of_a_slab_atom_Å": 0.3, "wavenumbers_cm-1": "908i 102 106 128 176 193 227 253 256 322 348 371 383 398 437 454 477 505 578 586 617 631 810 840 852 918 950 1021 1023 1045 1071 1082 1201 1245 1260 1295 1344 1414 1429 1433 1468 1871 2889 2945 2992 3003 3018 3026", "structure_Å": "C1 0.00 0.00 1.22; C2 0.16 0.87 2.48; H3 1.10 0.59 2.99; C4 -1.00 0.78 3.47; H5 -1.18 -0.27 3.73; H6 -1.91 1.19 3.02; H7 -0.77 1.34 4.39; N8 0.32 2.25 1.94; C9 0.78 3.27 2.63; H10 0.99 3.19 3.71; C11 1.01 4.50 1.91; N12 1.12 5.68 2.49; C13 1.24 6.72 1.59; C14 0.67 8.00 1.63; H15 1.79 9.19 1.44; H16 0.10 8.37 2.49; Ni(s) -0.04 -1.65 0.29; Ni(s) -1.33 0.40 0.02; Ni(s) 1.25 0.38 -0.05; Ni(s) -0.06 2.52 0.09; Ni(s) 1.17 4.62 0.05; Ni(s) 2.42 6.77 0.07; Ni(s) -0.06 6.86 0.07; Ni(s) 1.17 9.03 0.09"}}, "run_times": ["a search for a fragment's poses with the learned potential PET-MAD (80 atoms): 713 s on 16 vCPUs (Intel Xeon).", "a search for a step's saddles with the learned potential PET-MAD (80 atoms): 850 s on 16 vCPUs (Intel Xeon).", "rev-vdW-DF2 search for a saddle and its ends in our DFT code, with the learned potential PET-MAD choosing the steps, 2 runs (80 atoms): 609 to 1,915 s each on 16 vCPUs (Intel Xeon).", "rev-vdW-DF2 relaxation of a slab in our DFT code (64 atoms): 78 s on 16 vCPUs (AMD EPYC).", "rev-vdW-DF2 single point on a slab in our DFT code, with a search for lower electronic states, 3 runs (64 to 80 atoms): 145 to 318 s each on 16 vCPUs (AMD EPYC, Intel Xeon).", "r²SCAN+rVV10 single point on a slab in our DFT code, with a search for lower electronic states, 2 runs (64 to 80 atoms): 550 to 626 s each on 16 vCPUs (Intel Xeon).", "optB88-vdW single point on a slab in our DFT code, with a search for lower electronic states, 2 runs (64 to 80 atoms): 158 to 326 s each on 16 vCPUs (AMD EPYC).", "RPBE single point on a slab in our DFT code, with a search for lower electronic states, 2 runs (64 to 80 atoms): 219 to 316 s each on 16 vCPUs (AMD EPYC, Intel Xeon).", "searches for saddles and their ends with a learned potential, and not DFT (80 atoms): 16 s on one shared H100.", "rev-vdW-DF2 force constants of an adsorbate by finite differences in our DFT code, 3 runs (80 atoms): 1,123 to 1,331 s each on 16 vCPUs (AMD EPYC, Intel Xeon)."]}